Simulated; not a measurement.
{"molecule": "MoCl2(OH)", "what": "How dichloro(hydroxo)molybdenum ionises, takes up an electron and breaks into ions, in the gas", "formula": "HCl2MoO", "ligands": {"OH": "hydroxo"}, "about": "Each species is calculated as one molecule in vacuum, in its lowest form found. Molecules are chosen to fill series, and some have never been made.", "series": ["The ions of MCl2(OH), in the gas", "The ions of Mo(OH)X2, in the gas", "The ions of MoCl2X, in the gas", "The ions of MoClₙ(OH), in the gas", "The ions of MoCl₃₋ₙ(OH)ₙ, in the gas", "Ions by the loss of Cl from MCl2(OH), in the gas", "Ions by the loss of X from Mo(OH)X2, in the gas", "Ions by the loss of Cl from MoCl2X, in the gas", "Ions by the loss of Cl from MoClₙ(OH), in the gas", "Ions by the loss of OH from MCl2(OH), in the gas", "Ions by the loss of OH from Mo(OH)X2, in the gas", "Ions by the loss of X from MoCl2X, in the gas", "Ions by the loss of OH from MoClₙ(OH), in the gas"], "method": {"program": "PySCF 2.15.1, with density fitting. Our own code converges most of its orbitals, by direct minimisation, moves the atoms, and does some of its sums in a faster order.", "structures": "Relaxed in ωB97X-D3(BJ) and def2-TZVP (def2-SVP on C and H past 12 atoms), with core potentials beyond Kr, and with diffuse s and p functions for an anion. Differences of its forces gave the harmonic vibrations. Hirshfeld's charges and spins rest on spherical, spin-restricted Hartree–Fock atoms in their ground configurations, with fractional fillings.", "search": "A neutral's shapes, conformers and spins were searched with the learned potential OrbMol-v2, and then with DFT. Each ion was relaxed in its likely spins, first in def2-SVP, from the neutral's structure, from forms that the potential proposed and, with up to 8 atoms, from stretched and bent ones. It's the lowest form that any start reached, even if its bonds changed. Other isomers weren't searched for, and may lie lower.", "energies": "Differences of single points on those structures, with all electrons and scalar relativity (X2C), in x2c-TZVPPall with diffuse s, p and d functions (on H, x2c-TZVPall with a diffuse s). Each electronic state is the lowest found in ωB97X-D3(BJ), and the other methods start from it. Open shells are unrestricted, and so is a singlet where that was found to lower it. The main method is ωB97M-V, whose VV10 term is added after convergence, and B2GP-PLYP is a double hybrid. Each species has the spin that is lowest in ωB97M-V, unless all three other functionals put another lower. PBE0, and r²SCAN more so, tend to spread a hole or an extra electron too widely, which makes such ions too stable. An anion counts only if it holds its electron, in ωB97M-V and at its own structure, since the energy of one that doesn't depends on the basis.", "CCSD(T)": "On BHandHLYP's determinant of the same state, in x2c-QZVPPall with diffuse s to f functions (on H, x2c-TZVPPall with diffuse s and p). The empty orbitals are cut to the natural ones with fillings over about 10⁻⁴, and MP2 adds the rest. The valence is correlated, with the outer core of groups 1 to 12 and the filled d shell of groups 13 and 14. It isn't extrapolated to a complete basis.", "shared_terms": "Every method's value includes the same spin–orbit shift, from two-component X2C with Boettger's screening, in a split-valence basis, with 30% exact and 70% non-collinear Slater exchange, whose spin part is scaled where a transition metal's spin would otherwise change. In tests that scaling itself lowered a state by up to 0.14 eV (2% of an ionisation energy), and which states had it isn't recorded. The shift can also miss much of a degenerate level's lowering, which matters most in small radicals of heavy metals. Adiabatic values and thresholds are for 0 K, with the same unscaled zero-point energies. Vertical ones have none. An affinity is positive where the anion lies below the neutral.", "neutrals_whose_search_was_refined_in_PBE0-D3(BJ)_in_dft": ["MoCl2", "OH"]}, "checks_against_measurements": ["On 24 measured vertical ionisation energies of transition metals' compounds (d⁰ and d¹⁰ halides and oxides, metallocenes and two carbonyls), ωB97M-V is off by a mean of 0.22 eV (2.3%), which passes the limit of 5% that was set beforehand, as do its trends. It had no case like this one, so this counts as unchecked.", "On 23 measured adiabatic ionisation energies of transition metals' compounds (small oxides, carbonyls, Cp compounds and three monofluorides), ωB97M-V is off by a mean of 0.22 eV (2.9%), which passes the limit of 5% that was set beforehand, as do its trends. It had no case like this one, so this counts as unchecked.", "On 36 measured adiabatic electron affinities of transition metals' compounds (mostly oxides and carbonyls, with only two halides), ωB97M-V is off by a mean of 0.20 eV (9.8%), which passes the limit of 12% that was set beforehand, as do its trends. It had no case like this one, so this counts as unchecked.", "On 14 measured vertical detachment energies (two thirds of them of metal halides' closed-shell anions), ωB97M-V is off by a mean of 0.13 eV (2.7%), but that is too few to judge. It gave no value for 1 more. Its mean signed error is -2.0%, and its largest is 0.22 eV. Its differences between related molecules are 17% off, and 5 of the 5 that are clearly not zero have the right sign. The other methods' mean errors are PBE0-D3(BJ) 11.1% on 14, r²SCAN-D4 15.0% on 14, B2GP-PLYP-D3(BJ) 5.4% on 14, CCSD(T) 1.2% on 14.", "On 16 measured thresholds of dissociative ionisation (of halomethanes, three hydrides and three carbonyls), ωB97M-V is off by a mean of 0.25 eV (2.1%), which passes the limit of 3% that was set beforehand, as do its trends. It had no case like this one, so this counts as unchecked.", "Vertical affinities and the other thresholds have no check of their own."], "check_of_the_search": "120 of these molecules, of up to 25 atoms, were drawn at random and calculated again from other starts, with twice the search. Of 63 main-group ones, 59 kept their ionisation energies and adiabatic affinity within 0.05 eV (about 0.5% of an ionisation energy), and in 1 a value changed by over 0.2 eV or only one search found the ion. Of 57 with a transition metal, 54 kept their ionisation energies and adiabatic affinity within 0.05 eV (about 0.5% of an ionisation energy), and in none a value changed by over 0.2 eV or only one search found the ion.", "check_in_a_second_code": "Psi4 1.11 repeated ωB97M-V's single points for 56 small molecules drawn at random, from its own first guess and with no search for the electronic state. Of 99 adiabatic ionisation energies and affinities, 88 agree within 0.02 eV (about 0.2% of an ionisation energy, or 1% of an affinity), and 9 differ by over 0.1 eV. In 8 of those Psi4's total energies are the higher, as they would be if it stopped in a higher state. The median difference is 0.3 meV. ", "ionisation": {"vertical_ionisation_energy": {"eV": {"ωB97M-V": 9.08, "PBE0-D3(BJ)": 8.96, "r²SCAN-D4": 8.69, "B2GP-PLYP-D3(BJ)": 8.83, "CCSD(T)": 8.93}, "agreement": "They agree on its sign, and span 0.39 eV (4% of ωB97M-V's).", "of_which_eV": {"spin–orbit": -0.02}}, "adiabatic_ionisation_energy": {"eV": {"ωB97M-V": 8.52, "PBE0-D3(BJ)": 8.44, "r²SCAN-D4": 8.27, "B2GP-PLYP-D3(BJ)": 8.34, "CCSD(T)": 8.45}, "agreement": "They agree on its sign, and span 0.25 eV (3% of ωB97M-V's).", "of_which_eV": {"zero-point": -0.01, "spin–orbit": -0.01}}, "the_ion's_relaxation_from_the_neutral's_structure_in_ωB97M-V_eV": -0.57, "the_orbital_that_is_emptied_in_ωB97M-V": {"percent_on": {"Mo 4d": 69, "Cl 3p": 28}, "rms_radius_Å": 1.6, "without_that_electron_it_is_a": "triplet"}}, "attachment": {"vertical_electron_affinity": {"eV": {"ωB97M-V": 1.22, "PBE0-D3(BJ)": 1.05, "r²SCAN-D4": 1.04, "B2GP-PLYP-D3(BJ)": 1.2, "CCSD(T)": 1.24}, "agreement": "They agree on its sign, and span 0.20 eV (16% of ωB97M-V's).", "of_which_eV": {"spin–orbit": 0.0}}, "adiabatic_electron_affinity": {"eV": {"ωB97M-V": 1.85, "PBE0-D3(BJ)": 1.77, "r²SCAN-D4": 1.73, "B2GP-PLYP-D3(BJ)": 1.77, "CCSD(T)": 1.85}, "agreement": "They agree on its sign, and span 0.12 eV (6% of ωB97M-V's).", "of_which_eV": {"zero-point": 0.02, "spin–orbit": 0.0}}, "anion's_vertical_detachment_energy": {"eV": {"ωB97M-V": 2.86, "PBE0-D3(BJ)": 2.86, "r²SCAN-D4": 2.79, "B2GP-PLYP-D3(BJ)": 2.85, "CCSD(T)": 2.91}, "agreement": "They agree on its sign, and span 0.12 eV (4% of ωB97M-V's).", "of_which_eV": {"spin–orbit": -0.01}}, "the_ion's_relaxation_from_the_neutral's_structure_in_ωB97M-V_eV": -0.6, "the_extra_electron's_orbital_in_the_relaxed_anion_in_ωB97M-V": {"percent_on": {"Mo 4d": 67, "Cl 3p": 15, "Mo 5s": 9}, "rms_radius_Å": 1.6, "without_that_electron_it_is_a": "quartet"}}, "breaking": {"a_threshold_is": "The least energy that an electron has to bring, for two parts at rest in their lowest forms. An ion can appear later than that, since no barrier or rate of breaking is calculated, and attachment happens only at the molecule's resonances, which aren't calculated either. A negative threshold means that the step gives out energy. To break a bond into neutrals or an ion pair, an electron usually has to excite the molecule first, which can take several eV more than the energy given. Only the breaks that are listed were calculated, and another, such as one within a ligand or the loss of H2 or HX, may need less.", "breaks": [{"parts": [{"species": "MoCl(OH)", "name": "chloro(hydroxo)molybdenum", "spins": {"MoCl(OH)": "quintet", "MoCl(OH)⁺": "quartet", "MoCl(OH)⁻": "sextet"}, "in_ωB97M-V_eV": {"adiabatic ionisation energy": 7.9, "adiabatic electron affinity": 1.44}}, {"species": "Cl", "name": "chlorine atom", "spins": {"Cl": "doublet", "Cl⁺": "triplet", "Cl⁻": "singlet"}, "in_ωB97M-V_eV": {"adiabatic ionisation energy": 12.99, "adiabatic electron affinity": 3.59}}], "thresholds": [{"bond dissociation energy at 0 K": "MoCl2(OH) → MoCl(OH) + Cl", "eV": {"ωB97M-V": 4.16, "PBE0-D3(BJ)": 4.15, "r²SCAN-D4": 4.23, "B2GP-PLYP-D3(BJ)": 4.18, "CCSD(T)": 4.12}, "agreement": "They agree on its sign, and span 0.11 eV (3% of ωB97M-V's).", "of_which_eV": {"zero-point": -0.05, "spin–orbit": -0.04}}, {"dissociative ionisation": "e⁻ + MoCl2(OH) → MoCl(OH)⁺ + Cl + 2 e⁻", "eV": {"ωB97M-V": 12.06, "PBE0-D3(BJ)": 12.04, "r²SCAN-D4": 12.03, "B2GP-PLYP-D3(BJ)": 11.98, "CCSD(T)": 11.98}, "agreement": "They agree on its sign, and span 0.08 eV (1% of ωB97M-V's).", "of_which_eV": {"zero-point": -0.04, "spin–orbit": -0.04}, "dissociation_energy_of_MoCl2(OH)⁺_into_these_in_ωB97M-V_eV": 3.54}, {"dissociative ionisation": "e⁻ + MoCl2(OH) → MoCl(OH) + Cl⁺ + 2 e⁻", "eV": {"ωB97M-V": 17.15, "PBE0-D3(BJ)": 17.13, "r²SCAN-D4": 17.26, "B2GP-PLYP-D3(BJ)": 17.07, "CCSD(T)": 17.03}, "agreement": "They agree on its sign, and span 0.23 eV (1% of ωB97M-V's).", "of_which_eV": {"zero-point": -0.05, "spin–orbit": -0.01}, "dissociation_energy_of_MoCl2(OH)⁺_into_these_in_ωB97M-V_eV": 8.63}, {"dissociative attachment": "e⁻ + MoCl2(OH) → MoCl(OH)⁻ + Cl", "eV": {"ωB97M-V": 2.72, "PBE0-D3(BJ)": 2.67, "r²SCAN-D4": 2.78, "B2GP-PLYP-D3(BJ)": 2.72, "CCSD(T)": 2.57}, "agreement": "They agree on its sign, and span 0.21 eV (8% of ωB97M-V's).", "of_which_eV": {"zero-point": -0.09, "spin–orbit": -0.04}, "dissociation_energy_of_MoCl2(OH)⁻_into_these_in_ωB97M-V_eV": 4.57}, {"dissociative attachment": "e⁻ + MoCl2(OH) → MoCl(OH) + Cl⁻", "eV": {"ωB97M-V": 0.57, "PBE0-D3(BJ)": 0.63, "r²SCAN-D4": 0.66, "B2GP-PLYP-D3(BJ)": 0.68, "CCSD(T)": 0.6}, "agreement": "They agree on its sign, and span 0.11 eV (19% of ωB97M-V's).", "of_which_eV": {"zero-point": -0.05, "spin–orbit": 0.0}, "dissociation_energy_of_MoCl2(OH)⁻_into_these_in_ωB97M-V_eV": 2.42}, {"ion pair": "e⁻ + MoCl2(OH) → MoCl(OH)⁺ + Cl⁻ + e⁻", "eV": {"ωB97M-V": 8.47, "PBE0-D3(BJ)": 8.52, "r²SCAN-D4": 8.46, "B2GP-PLYP-D3(BJ)": 8.47, "CCSD(T)": 8.46}, "agreement": "They agree on its sign, and span 0.06 eV (1% of ωB97M-V's).", "of_which_eV": {"zero-point": -0.04, "spin–orbit": 0.0}}]}, {"parts": [{"species": "MoCl2", "name": "molybdenum dichloride", "spins": {"MoCl2": "quintet", "MoCl2⁺": "quartet", "MoCl2⁻": "sextet"}, "in_ωB97M-V_eV": {"adiabatic ionisation energy": 8.69, "adiabatic electron affinity": 2.35}}, {"species": "OH", "name": "hydroxyl radical", "spins": {"OH": "doublet", "OH⁺": "triplet", "OH⁻": "singlet"}, "in_ωB97M-V_eV": {"adiabatic ionisation energy": 12.98, "adiabatic electron affinity": 1.7}}], "thresholds": [{"bond dissociation energy at 0 K": "MoCl2(OH) → MoCl2 + OH", "eV": {"ωB97M-V": 4.25, "PBE0-D3(BJ)": 4.18, "r²SCAN-D4": 4.27, "B2GP-PLYP-D3(BJ)": 4.32, "CCSD(T)": 4.3}, "agreement": "They agree on its sign, and span 0.14 eV (3% of ωB97M-V's).", "of_which_eV": {"zero-point": -0.14, "spin–orbit": 0.0}}, {"dissociative ionisation": "e⁻ + MoCl2(OH) → MoCl2⁺ + OH + 2 e⁻", "eV": {"ωB97M-V": 12.94, "PBE0-D3(BJ)": 12.82, "r²SCAN-D4": 12.79, "B2GP-PLYP-D3(BJ)": 12.87, "CCSD(T)": 12.92}, "agreement": "They agree on its sign, and span 0.15 eV (1% of ωB97M-V's).", "of_which_eV": {"zero-point": -0.13, "spin–orbit": -0.01}, "dissociation_energy_of_MoCl2(OH)⁺_into_these_in_ωB97M-V_eV": 4.43}, {"dissociative ionisation": "e⁻ + MoCl2(OH) → MoCl2 + OH⁺ + 2 e⁻", "eV": {"ωB97M-V": 17.23, "PBE0-D3(BJ)": 17.14, "r²SCAN-D4": 17.26, "B2GP-PLYP-D3(BJ)": 17.25, "CCSD(T)": 17.23}, "agreement": "They agree on its sign, and span 0.12 eV (1% of ωB97M-V's).", "of_which_eV": {"zero-point": -0.18, "spin–orbit": 0.0}, "dissociation_energy_of_MoCl2(OH)⁺_into_these_in_ωB97M-V_eV": 8.71}, {"dissociative attachment": "e⁻ + MoCl2(OH) → MoCl2⁻ + OH", "eV": {"ωB97M-V": 1.9, "PBE0-D3(BJ)": 1.8, "r²SCAN-D4": 1.93, "B2GP-PLYP-D3(BJ)": 1.95, "CCSD(T)": 1.85}, "agreement": "They agree on its sign, and span 0.15 eV (8% of ωB97M-V's).", "of_which_eV": {"zero-point": -0.15, "spin–orbit": 0.0}, "dissociation_energy_of_MoCl2(OH)⁻_into_these_in_ωB97M-V_eV": 3.74}, {"dissociative attachment": "e⁻ + MoCl2(OH) → MoCl2 + OH⁻", "eV": {"ωB97M-V": 2.55, "PBE0-D3(BJ)": 2.61, "r²SCAN-D4": 2.66, "B2GP-PLYP-D3(BJ)": 2.58, "CCSD(T)": 2.52}, "agreement": "They agree on its sign, and span 0.14 eV (5% of ωB97M-V's).", "of_which_eV": {"zero-point": -0.14, "spin–orbit": 0.0}, "dissociation_energy_of_MoCl2(OH)⁻_into_these_in_ωB97M-V_eV": 4.39}, {"ion pair": "e⁻ + MoCl2(OH) → MoCl2⁺ + OH⁻ + e⁻", "eV": {"ωB97M-V": 11.24, "PBE0-D3(BJ)": 11.24, "r²SCAN-D4": 11.18, "B2GP-PLYP-D3(BJ)": 11.14, "CCSD(T)": 11.14}, "agreement": "They agree on its sign, and span 0.10 eV (1% of ωB97M-V's).", "of_which_eV": {"zero-point": -0.13, "spin–orbit": -0.01}}]}], "notes": ["In ωB97M-V the lowest dissociative ionisation here is e⁻ + MoCl2(OH) → MoCl(OH)⁺ + Cl + 2 e⁻, at 12.06 eV. It's the lowest in the other methods too.", "In ωB97M-V the lowest dissociative attachment here is e⁻ + MoCl2(OH) → MoCl(OH) + Cl⁻, at 0.57 eV. It's the lowest in the other methods too."]}, "structures": [{"species": "MoCl2(OH)", "spin": "quartet", "⟨S²⟩_in_ωB97M-V": 3.76, "spins_relaxed": ["doublet", "quartet"], "starts_relaxed": {"by the learned potential": 50, "by DFT": 10}, "in_ωB97X-D3(BJ)": {"parts": [{"part": "Mo", "count": 1, "Hirshfeld_charge_e": 0.61, "Hirshfeld_spin": 2.69}, {"part": "Cl", "count": 2, "distances_Å": {"Mo–Cl": 2.26}, "Hirshfeld_charge_e": -0.23, "Hirshfeld_spin": 0.11}, {"part": "OH", "count": 1, "distances_Å": {"Mo–O": 1.859}, "Hirshfeld_charge_e": -0.16, "Hirshfeld_spin": 0.08}], "angles_degrees": {"Cl–Mo–Cl": [121], "Cl–Mo–O": [119]}, "zero_point_energy_eV": 0.429, "harmonic_wavenumbers_cm⁻¹": "94 102 152 397 437 456 701 740 3833", "atoms_Å": "Mo 0.000 0.000 0.000; Cl -0.527 1.135 -1.882; Cl 2.134 -0.575 0.472; O -1.324 -0.319 1.266; H -1.540 0.309 1.966"}}, {"species": "MoCl2(OH)⁺", "spin": "triplet", "⟨S²⟩_in_ωB97M-V": 2.01, "spins_relaxed": ["singlet", "triplet", "quintet"], "electronic_energies_of_other_low_spins_over_this_one_eV": {"singlet": {"ωB97M-V": 0.24, "PBE0-D3(BJ)": 0.29, "r²SCAN-D4": 0.22, "B2GP-PLYP-D3(BJ)": 0.27, "note": "This is a mixture of spins (⟨S²⟩ is 0.84 in ωB97M-V), so the pure singlet's gap may differ much. It's probably about twice as large."}}, "starts_relaxed": {"by the learned potential": 48, "by DFT": 15}, "in_ωB97X-D3(BJ)": {"parts": [{"part": "Mo", "count": 1, "Hirshfeld_charge_e": 0.94, "Hirshfeld_spin": 1.79}, {"part": "Cl", "count": 2, "distances_Å": {"Mo–Cl": 2.172}, "Hirshfeld_charge_e": 0.01, "Hirshfeld_spin": 0.1}, {"part": "OH", "count": 1, "distances_Å": {"Mo–O": 1.763}, "Hirshfeld_charge_e": 0.05, "Hirshfeld_spin": -0.01}], "angles_degrees": {"Cl–Mo–Cl": [111], "Cl–Mo–O": [121, 128]}, "zero_point_energy_eV": 0.414, "harmonic_wavenumbers_cm⁻¹": "75 94 125 234 480 495 500 894 3781", "atoms_Å": "Mo 0.000 0.000 0.000; Cl -0.509 1.003 -1.857; Cl 2.027 -0.783 -0.082; O -1.008 -0.208 1.432; H -1.709 -0.208 2.101"}}, {"species": "MoCl2(OH)⁻", "spin": "quintet", "⟨S²⟩_in_ωB97M-V": 6.01, "spins_relaxed": ["singlet", "triplet", "quintet"], "electronic_energies_of_other_low_spins_over_this_one_eV": {"triplet": {"ωB97M-V": 0.48, "PBE0-D3(BJ)": 0.61, "r²SCAN-D4": 0.57, "B2GP-PLYP-D3(BJ)": 0.46}}, "starts_relaxed": {"by the learned potential": 66, "by DFT": 17}, "in_ωB97X-D3(BJ)": {"parts": [{"part": "Mo", "count": 1, "Hirshfeld_charge_e": 0.28, "Hirshfeld_spin": 3.6}, {"part": "Cl", "count": 1, "distances_Å": {"Mo–Cl": 2.41}, "Hirshfeld_charge_e": -0.45, "Hirshfeld_spin": 0.12}, {"part": "Cl", "count": 1, "distances_Å": {"Mo–Cl": 2.427}, "Hirshfeld_charge_e": -0.47, "Hirshfeld_spin": 0.14}, {"part": "OH", "count": 1, "distances_Å": {"Mo–O": 1.974}, "Hirshfeld_charge_e": -0.36, "Hirshfeld_spin": 0.14}], "angles_degrees": {"Cl–Mo–Cl": [150], "Cl–Mo–O": [90, 120]}, "zero_point_energy_eV": 0.404, "harmonic_wavenumbers_cm⁻¹": "63 88 153 282 318 398 594 783 3846", "atoms_Å": "Mo 0.000 0.000 0.000; Cl -0.293 2.392 -0.004; Cl -0.227 -2.134 1.132; O 0.795 -0.899 -1.567; H 0.854 -1.850 -1.432"}}], "run_times": ["search over shapes, conformers and spins, with the learned potential OrbMol-v2, 2 runs (4 to 5 atoms): 21 to 22 s each on 4 vCPUs (AMD EPYC).", "ωB97X-D3(BJ) relaxations of a neutral species, with its vibrations, and its single points in four functionals and with spin–orbit coupling, and its ions at that structure, its Hartree–Fock orbitals and its dipole in small fields, in PySCF, 5 runs (1 to 5 atoms): 20 to 1,291 s each on 4 vCPUs (AMD EPYC).", "CCSD(T) in a quadruple-zeta basis, in PySCF, 6 runs (5 atoms): 377 to 1,707 s each on 16 vCPUs (AMD EPYC).", "search over the ions' shapes, conformers and spins, with the learned potential OrbMol-v2, 3 runs (3 to 5 atoms): 19 to 32 s each on 4 vCPUs (AMD EPYC).", "ωB97X-D3(BJ) relaxations of a cation, with its vibrations, and its single points in four functionals and with spin–orbit coupling, in PySCF, 5 runs (1 to 5 atoms): 14 to 924 s each on 4 vCPUs (AMD EPYC, Intel Xeon).", "ωB97X-D3(BJ) relaxations of an anion, with its vibrations, and its single points in four functionals and with spin–orbit coupling, in PySCF, 5 runs (1 to 5 atoms): 13 to 1,155 s each on 4 vCPUs (AMD EPYC, Intel Xeon).", "CCSD(T) in a quadruple-zeta basis, in PySCF, 12 runs (3 to 4 atoms): 139 to 447 s each on 8 vCPUs (AMD EPYC, Intel Xeon).", "CCSD(T) in a quadruple-zeta basis, in PySCF, 6 runs (1 to 2 atoms): 6 to 10 s each on 4 vCPUs (AMD EPYC)."]}